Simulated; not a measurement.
{"formula": "C24H28B2N16O2Sr", "space_group": "P-1", "property": "band gap under pressure", "method": {"name": "r²SCAN+rVV10, from cells of slightly less and more volume with the shape and atoms relaxed, at 0 K", "program": "dft", "known_error": "In our tests of r²SCAN on nine mostly stiff crystals without moments, the gap's dE/d ln V was on average 1.0 eV from the measured one and its dE/dP 7 meV per GPa, though a soft crystal's error per GPa can be many times that."}, "notes": ["Its molecules, chains or layers are only weakly bound to one another, so the modulus, and any slope per GPa, is rough.", "The remaining notes are on the crystal's structure and ground state.", "The gap in r²SCAN+rVV10 is typically 20 to 30% too narrow, by our tests."], "structure": {"cell": {"a": 9.209, "b": 9.672, "c": 10.364, "alpha": 94.91, "beta": 106.8, "gamma": 117.22}, "sites": [["Sr", "1a", 0, 0, 0], ["B", "2i", 0.2636, 0.6243, 0.3579], ["C", "2i", 0.0159, 0.187, 0.327], ["C", "2i", 0.0522, 0.4477, 0.803], ["C", "2i", 0.0621, 0.3401, 0.3863], ["C", "2i", 0.1195, 0.3673, 0.8787], ["C", "2i", 0.1598, 0.7908, 0.2148], ["C", "2i", 0.2123, 0.3463, 0.256], ["C", "2i", 0.3043, 0.2383, 0.6727], ["C", "2i", 0.3252, 0.8507, 0.5573], ["C", "2i", 0.3664, 0.6595, 0.6255], ["C", "2i", 0.3885, 0.8847, 0.6997], ["C", "2i", 0.4034, 0.2645, 0.5913], ["C", "2i", 0.4357, 0.6942, 0.1922], ["O", "2i", 0.3095, 0.1639, 0.0235], ["N", "2i", 0.0148, 0.7827, 0.1327], ["N", "2i", 0.1112, 0.1918, 0.2453], ["N", "2i", 0.1275, 0.6541, 0.2567], ["N", "2i", 0.1886, 0.4422, 0.3407], ["N", "2i", 0.3097, 0.7051, 0.5097], ["N", "2i", 0.4066, 0.2644, 0.8084], ["N", "2i", 0.4142, 0.7642, 0.7417], ["N", "2i", 0.4298, 0.6929, 0.3215], ["H", "2i", 0.0164, 0.3842, 0.4556], ["H", "2i", 0.0796, 0.9251, 0.6626], ["H", "2i", 0.1163, 0.5663, 0.787], ["H", "2i", 0.1676, 0.2039, 0.6424], ["H", "2i", 0.2549, 0.406, 0.9383], ["H", "2i", 0.3028, 0.392, 0.2027], ["H", "2i", 0.2908, 0.8934, 0.2461], ["H", "2i", 0.2881, 0.9151, 0.4873], ["H", "2i", 0.3222, 0.6638, 0.1016], ["H", "2i", 0.346, 0.2042, 0.9465], ["H", "2i", 0.3702, 0.5492, 0.6205], ["H", "2i", 0.3698, 0.2554, 0.4811], ["H", "2i", 0.4188, 0.1963, 0.1036], ["H", "2i", 0.4128, 0.9857, 0.7738]], "relaxed_in": "r²SCAN+rVV10", "starting_structure": "a measured one from the Crystallography Open Database"}, "values": {"gap_slope_with_pressure_meV_per_GPa": -147, "gap_slope_with_log_volume_eV": 1.73, "least_direct_gap_slope_with_log_volume_eV": 1.72, "hydrostatic_bulk_modulus_GPa": 11.8}, "ground_state": {"method": "r²SCAN+rVV10", "program": "dft", "energy_above_hull_meV_per_atom": 175, "band_gap_eV": 4.63, "magnetic_order": "none"}, "notes_on_the_results": {"notes": ["With 2% less and more volume (steps of 0.02 in ln V), and the shape and atoms relaxed, the pressure changes by +0.25 and −0.22 GPa, which is a bulk modulus of 11.8 GPa. Each 1% of volume changes a by 0.63%, b by 0.49% and c by 0.15%, and the angles too.", "The r²SCAN+rVV10 gap changes by −35 meV when squeezed and by +34 meV when stretched, so dE/d ln V is 1.73 eV and dE/dP is −147.3 meV per GPa.", "The least direct gap changes by −35 meV when squeezed and by +34 meV when stretched, so its dE/d ln V is 1.72 eV and its dE/dP is −146.2 meV per GPa."]}, "run_times": {"this_property": ["r²SCAN+rVV10 relaxation in a fixed cell, 11 runs (73 atoms, 60 k-points): from 47 s (1 step) to 3.4 min (9 steps) on 16 vCPUs (AMD EPYC), summing to 22 min.", "r²SCAN+rVV10 single point with band energies, 3 runs (73 atoms, 12 k-points, bands at 68 k-points): 27 to 30 s each on 16 vCPUs (AMD EPYC), summing to 84 s.", "Together these used 6.1 vCPU-hours."]}}